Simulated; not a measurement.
{"formula": "DyAu2In", "space_group": "Fm-3m", "property": "orbital make-up of the electronic states", "method": {"name": "r²SCAN, with Löwdin's projections of the states", "program": "our DFT code", "known_error": "In our tests on 61 crystals, our DFT code and VASP agreed within 0.05 eV on a centre and 1 point on a share nine times in ten, but another choice of orbitals often changes a share by 10 to 60% of itself, and typically moves a centre by 0.1 eV, or by 0.3 for an early metal's d and 0.7 for a metal's p."}, "notes": ["Our DFT code projects the states on free atoms' orbitals, made orthogonal by Löwdin's method, and our own script averages over energy, so counts and shares are approximate.", "A shell's centre is the mean energy of the middle 80% of its filled states, over all its element's atoms, and its marks are the means around their 10% and 90% points. Its count includes its share of the bonds, so a formally empty shell has one too.", "Energies are from the Fermi level, and states are counted down to −12 eV, or −17 for Dy 5d, In 5s and In 5p. A shell may have gaps between its marks, so its centre is a mean and needn't be a level. Weight in a distant band can pull a mark far out, and the centre too.", "Densities of states are of both spins, and are converged to about 5%, except beside narrow peaks and in dips. Those at the Fermi level are averaged over about 0.1 eV, so beside a steep edge they take in its tail.", "The rest of the states lies in shells that aren't named, such as most elements' outer s, or in no orbital, as between the atoms. Most metals' empty p shells aren't projected on, so their neighbours' counts and shares take in part of that weight.", "The d shell of Dy is wide enough to take in part of the neighbours' states, so its weight in the filled states and at the Fermi level can be too high.", "These states are calculated without spin–orbit coupling, which would split Au 5d and In 5p.", "The remaining notes are on the crystal's structure and ground state.", "Dy is calculated as trivalent, with its 4f electrons held in the core, so their moment and levels are left out. Its PAW file is pslibrary's, regenerated with an added f projector that was set by agreement with VASP.", "The ground state's values with spin–orbit coupling are our DFT code's without it, plus the changes that VASP finds in r²SCAN, since our DFT code can't add it with our PAW files that hold 4f electrons in the core."], "values": {"filled_shells": {"Dy 5d": {"electrons_per_atom": 2.3, "centre_eV": -3.03, "lower_mark_eV": -6.4, "upper_mark_eV": -0.3}, "Au 5d": {"electrons_per_atom": 9.6, "centre_eV": -4.87, "lower_mark_eV": -5.8, "upper_mark_eV": -3.7}, "In 5s": {"electrons_per_atom": 1.3, "centre_eV": -5.95, "lower_mark_eV": -8.3, "upper_mark_eV": -1.6}, "In 5p": {"electrons_per_atom": 2.4, "centre_eV": -3.14, "lower_mark_eV": -6.3, "upper_mark_eV": -0.4}}, "states_at_the_fermi_level_per_eV_per_atom": 0.38, "mean_states_per_eV_per_atom_in_ranges_from_the_fermi_level": {"−1.5 to 0 eV": 0.42, "−0.3 to 0 eV": 0.48, "0 to 0.3 eV": 0.31, "0 to 1.5 eV": 0.32}, "shares_at_the_fermi_level_percent": {"Dy 5d": 43, "In 5p": 30, "Au 5d": 11, "In 5s": 2, "the rest": 14}, "states_at_the_fermi_level_per_eV_per_atom_of_its_element": {"Dy 5d": 0.65, "Au 5d": 0.084, "In 5s": 0.035, "In 5p": 0.45}}, "structure": {"cell": {"a": 6.932}, "sites": [["Dy", "4a", 0, 0, 0], ["Au", "8c", 0.25, 0.25, 0.25], ["In", "4b", 0.5, 0.5, 0.5]], "relaxed_in": "r²SCAN", "starting_structure": "a measured one from the Crystallography Open Database"}, "ground_state": {"method": "r²SCAN", "program": "our DFT code", "energy_above_hull_meV_per_atom": 0, "magnetic_order_without_4f_moments": "none"}, "notes_on_the_results": {"notes": ["Within 1.5 eV of the Fermi level the density of states, per eV and atom and averaged over about 0.1 eV, is highest (0.55) at +1.30 eV. It stays above half of that from +0.93 to +1.48 eV. Within 1.5 eV of the Fermi level it is lowest (0.23) at +0.60 eV."]}, "run_times": {"this_property": ["Our DFT code, r²SCAN single point with density of states (4 atoms, 9×9×9 k-mesh, 16×16×16 k-mesh for the density of states): 11 s on 4 vCPUs (AMD EPYC)."]}}